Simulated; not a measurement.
{"film": "amorphous In–Zn oxide (In:Zn = 5:1)", "defect": "an oxygen vacancy", "method": "Plane-wave PAW DFT in VASP 6.6.1, with the potentials In_d, Ga_d_GW, Zn, O and H, at 450 eV, in a periodic amorphous cell of about 72 metal atoms, made self-consistent at the one k-point (¼, ¼, ¼). Each run begins with a rough one in PBEsol, which in a charged cell gives a BRMIX warning, as it starts from neutral atoms. Every run is a single point at a structure that r²SCAN relaxed in our DFT code, in a cell that a learned potential had quenched. A defect's structure is a minimum from a search about one site. It needn't be the lowest there, nor its charge the stable one. The cell has one defect for about 100 O, and a uniform background cancels any charge. Its O are matched to the perfect film's by the least movement, which also names any vacant site, and a distance from the defect is from the nearest of that site and its H. r²SCAN and LAK are meta-GGAs, and HSE06 is a screened hybrid. A shift is a core electron's binding energy, as XPS sees it, less its element's mean in the perfect cell. An initial-state shift has no hole, and is that of the depth of r²SCAN's 1s level, for the metals too. A shift with the hole comes from the cost in total energy of taking an electron from one atom's O 1s, In 3d, Ga 2p or Zn 2p shell and out of the cell, while the valence electrons relax, without spin, and the atoms and the other core electrons are held. That cost less the 1s level's depth is set against its mean over eight O, or two atoms of that metal, drawn at random from the perfect cell, and the difference is added to the initial-state shift. A defect's cell is aligned with the perfect one on the levels of the half of the atoms that lie furthest from the defect. The atoms described are any hydroxyl's O, the nearest metal to any H on metal and, where electrons are trapped, the nearby metal or pair of metals whose spheres gain most s electrons in r²SCAN. Beside an H, those must also match the metals that hold the electrons in our DFT code. If that leaves no O or no metal, the most changed one is added, which is that within 4 Å whose 1s level the defect moves most, up or down. In, Ga and Zn count as bonded to O within 2.65, 2.35 and 2.5 Å, and to H within 2.45, 2.2 and 2.25, and H to O within 1.3.", "film's_making": "The film is modelled by 7 cubic, periodic and stoichiometric cells of 174 atoms, with no surface and no hydrogen of their own. A learned potential cooled each from a melt, at 30 K/ps from 1,900 to 700 K, at no pressure. Most compositions were cooled more slowly, but those like this one then tend to crystallise. 1 more of this film's cells was dropped for beginning to crystallise. r²SCAN relaxed the cells to zero pressure, though a cube keeps a shear stress of about 1 GPa, and aged them: it put a vacancy (neutral, and +2) or a proton at each O, or a hydride beside each metal atom, relaxed, undid that and relaxed again, and kept any form that was over 0.04 eV lower with no O–O or metal–metal bond. A wider search can still find lower ones. A sputtered or ALD film isn't made so, and its structure may differ.", "known_errors": "An initial-state shift can have the wrong sign beside a defect: in our first 450 or so defects, r²SCAN's hole added 0.4 to 1.0 eV at a hydroxyl, and took 0.3 to 1.0 eV from a metal with trapped electrons, 0.2 ± 0.1 from a hydride's metal and 0.1 ± 0.2 from an O beside a vacancy. Beside a charged defect that was alone, with no free carriers, the shifts would be roughly 0.2 eV higher for each positive charge and lower for each negative one, which can be 100% of them, and that isn't added. The few drawn atoms leave the zero of the shifts with a hole unsure by about 0.04 eV, or 8% of a shift of 0.5 eV. In five defects' cells, a cutoff of 600 eV or four k-points moved r²SCAN's shifts by at most 0.01 eV, or 2% of their mean size. Between gases, such shifts were within about 5% of those of PySCF with all electrons, though each metal had only two or three gases. No larger cell was tried, and no second code has repeated a film.", "lab_check": "Against hydroxyls' measured O 1s shifts in eight crystalline hydroxides and oxyhydroxides, r²SCAN's were 14% (0.16 eV) off on average, mostly too small, which passes our bar of 25%. LAK's and HSE06's were 12% off. In amorphous InGaZnO₄, ZnGa₂O₄ and ZnAl₂O₄, seven separations of O 1s from a metal's line, less the same in that metal's own oxide, were 92% (0.23 eV) off in r²SCAN, which misses that bar, though the sources themselves scatter by 0.1 to 0.3 eV. The shifts of metal–metal bonds in GaSe and InSe had the right sign and were 33% too small, but are too few for a test. No shift at a vacancy or a hydride was checked.", "series": "XPS shifts: oxygen vacancies in amorphous In–Zn oxide (In:Zn = 5:1)", "cell": {"name": "cell 5, site 143", "atoms_with_no_defect": "In60 Zn12 O102", "side_Å": 13.24, "film's_density_g/cm³": 6.63}, "charge": "+2", "metals_about_the_vacant_site_in_the_perfect_film": "In2Zn2", "atoms_within_4_Å_of_the_defect_or_described_below,_by_their_numbers_in_this_cell,_xyz_in_Å": "the vacant site: 0.00 0.00 0.00; Zn 67: 1.94 0.87 0.84; In 38: -1.39 -1.43 1.36; In 40: 1.09 -1.75 -1.30; O 87: -0.39 -2.60 0.01; O 148: 0.34 -0.12 -2.64; O 119: 2.54 -0.37 -0.84; Zn 71: -0.56 1.46 -2.23; O 98: 0.72 2.02 1.79; O 162: -0.23 -0.69 2.83; O 102: -2.37 1.67 -1.46; O 157: 2.64 -0.64 1.93; O 75: -3.17 -0.35 1.02; O 96: -2.29 -1.53 -1.96; O 131: -0.19 3.26 -1.67; O 171: 2.99 2.15 -0.34; In 6: -3.64 -0.14 -1.16; In 3: -0.20 1.26 3.62; Zn 60: -3.12 1.45 1.72; O 123: 2.38 -3.06 -0.17; O 86: 0.07 -2.90 -2.68", "atoms": [{"line": "O 1s of atom 87", "is": "the most changed O within 4 Å", "neighbours_(and_how_many_O_each_metal_has)": "In at 2.05 Å (4 O), In at 2.15 Å (5 O), In at 2.25 Å (5 O), In at 2.38 Å (6 O)", "from_the_defect_Å": 2.63, "in_the_perfect_film": "In at 2.12 Å (5 O), In at 2.18 Å (5 O), In at 2.18 Å (6 O), In at 2.24 Å (6 O)", "moved_from_there_Å": 0.21, "initial-state_shift_in_r²SCAN_eV": 0.79, "of_which_the_change_from_the_perfect_film_eV": 0.91, "shift_with_the_hole_eV": {"r²SCAN": 0.68, "LAK": 0.69, "HSE06": 0.74}}, {"line": "In 3d of atom 40", "is": "the most changed metal within 4 Å", "neighbours": "O at 2.05, 2.06, 2.15, 2.15 and 2.24 Å; nearest metal In at 3.20 Å", "from_the_defect_Å": 2.44, "in_the_perfect_film": "O at 2.09, 2.12, 2.18, 2.20, 2.24 and 2.34 Å; nearest metal Zn at 3.16 Å", "moved_from_there_Å": 0.24, "initial-state_shift_in_r²SCAN_eV": 0.44, "of_which_the_change_from_the_perfect_film_eV": 0.72, "shift_with_the_hole_eV": {"r²SCAN": 0.43, "LAK": 0.4, "HSE06": 0.47}}], "other_atoms_within_4_Å": {"columns": "the atom (and its neighbours), its distance from the defect in Å, its initial-state shift in r²SCAN, and the change in that from the perfect film, in eV", "rows": ["Zn 67 (4 O) 2.29 0.64 0.64", "In 38 (4 O, was 5 O) 2.41 0.39 0.48", "O 148 (In2Zn2) 2.67 0.57 0.58", "O 119 (In3Zn, was In3) 2.70 0.39 0.87", "Zn 71 (4 O) 2.72 0.43 0.55", "O 98 (In2Zn) 2.79 -0.13 0.38", "O 162 (In3) 2.92 -0.15 0.34", "O 102 (In2Zn2) 3.25 0.09 0.12", "O 157 (In3Zn) 3.34 0.10 -0.06", "O 75 (In2Zn2) 3.35 1.01 0.42", "O 96 (In3) 3.38 -0.23 0.18", "O 131 (In3Zn) 3.66 0.12 0.09", "O 171 (In3Zn) 3.70 0.15 -0.17", "In 6 (6 O) 3.83 0.07 0.07", "In 3 (6 O) 3.84 -0.63 0.10", "Zn 60 (3 O, was 4 O) 3.85 0.72 0.70", "O 123 (In3) 3.88 -0.05 0.46", "O 86 (In4) 3.94 0.39 0.31"]}, "initial-state_shifts_in_r²SCAN_of_the_cell's_101_O": {"mean_change_from_the_perfect_film_of_the_13_within_4_Å_eV": 0.34, "greatest_eV": {"here": 1.05, "at_the_same_sites_in_the_perfect_film": 0.91}, "number_over_+0.8_eV": {"here": 2, "at_the_same_sites_in_the_perfect_film": 1}}, "rough_addition_to_the_shifts_beside_the_defect_if_it_were_alone,_with_no_background_or_free_carriers,_as_a_point_charge_in_the_film's_calculated_static_permittivity_eV": 0.33, "mean_seconds_for_one_hole_on_16_vCPUs,_with_the_last_two_starting_from_r²SCAN's_orbitals": {"the start in PBEsol": 287, "r²SCAN": 406, "LAK": 544, "HSE06": 2446}, "run_times": ["r²SCAN ground state, with core levels and field gradients, in VASP, 2 runs (173 to 174 atoms): 475 to 589 s each on 16 vCPUs (AMD EPYC).", "single points with a core hole in r²SCAN, then LAK, then HSE06, in VASP, 2 runs (173 atoms): 3,594 to 3,771 s each on 16 vCPUs (AMD EPYC, Intel Xeon).", "LAK ground state, with core levels and field gradients, in VASP (173 atoms): 663 s on 16 vCPUs (AMD EPYC).", "HSE06 ground state, with core levels and field gradients, in VASP (173 atoms): 2,459 s on 16 vCPUs (AMD EPYC)."]}